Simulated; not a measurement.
{"formula": "Y4GaAlO", "space_group": "Cmcm", "property": "Bader charges", "method": {"name": "r²SCAN, with Bader's analysis of the density", "program": "our DFT code", "known_error": "In our tests on over 100 crystals, our DFT code's and VASP's mean charges of an element differed by 0.01 e in the median, and by about 0.3 e at most, in perchlorates, where our DFT code's match a calculation with all the electrons."}, "notes": ["Sites are numbered by element in the order of the structure's list, and are given only where an element's atoms differ by 0.05 e or more.", "A Bader charge is not an oxidation state: in a salt it's usually smaller, and in an alloy it also counts how the atoms share the space.", "Our own script averages the atoms' charges, and gives any maximum of the density on a bond between two like atoms of a non-metal or metalloid to those atoms.", "Electrons between the atoms, as in an electride, count as an atom's unless the density has a maximum there."], "values": {"mean_charges_e": {"Y": 1.52, "Ga": -2.31, "Al": -2.23, "O": -1.54}, "charges_of_unlike_sites_e": {"Y1": 1.56, "Y2": 1.57, "Y3": 1.48}, "mean_basin_volumes_Å3": {"Y": 18.0, "Ga": 39.3, "Al": 40.9, "O": 13.1}}, "structure": {"cell": {"a": 6.442, "b": 15.924, "c": 6.444}, "sites": [["Y", "4c", 0, 0.0727, 0.25], ["Y", "4c", 0, 0.4187, 0.25], ["Y", "8d", 0.25, 0.25, 0], ["Ga", "4c", 0, 0.8837, 0.25], ["Al", "4c", 0, 0.6126, 0.25], ["O", "4c", 0, 0.2552, 0.25]], "relaxed_in": "r²SCAN", "starting_structure": "a calculated one from the Alexandria database"}, "ground_state": {"method": "r²SCAN", "program": "our DFT code", "energy_above_hull_meV_per_atom": 79, "magnetic_order": "none"}, "run_times": {"this_property": ["Our DFT code, r²SCAN single point with Bader charges (14 atoms, 288 k-points): 21 s on 16 vCPUs (Intel Xeon)."]}}